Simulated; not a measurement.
{"formula": "Y8Pd2Zn", "space_group": "C2/m", "property": "electric field gradients and quadrupole couplings", "method": {"name": "r²SCAN", "program": "our DFT code", "known_error": "In our tests on 74 crystals, none a known magnet or with a U, 83 quadrupole couplings lay typically 10% from the measured ones, but small ones can be far off, and in four salts with nearly degenerate d orbitals Fe's Mössbauer splittings were mostly 1.6 to 3 times too large."}, "notes": ["The gradients are for atoms at rest. Vzz is the tensor's principal value of largest size. A coupling is the size of eQVzz/h, for the isotope's tabulated quadrupole moment Q (Stone, IAEA, INDC(NDS)-0833, 2021). A site's number counts its element's sites in the structure's order.", "The gradient at Pd is what is left of large parts that cancel. In our repeats of gradients over 0.3 × 10²¹ V/m² that passed our other checks, our DFT code's and VASP's sizes differed by over a quarter at 3 of 36 sites of Pd and 12 of 55 of Pt.", "The gradients are those of the magnetic state, whose order, uneven filling of the orbitals or slight distortion can give a site a gradient or an asymmetry that the structure's symmetry forbids. Where it makes a site's atoms differ, the largest is given. An NQR line leaves out the hyperfine field of that order, which would split it."], "caution": "Some of these results are doubtful; see the notes after them.", "values": {"sites": {"Y1": {"Vzz_1e21_V_per_m2": -2.62, "asymmetry": 0.83}, "Y2": {"Vzz_1e21_V_per_m2": -2.55, "asymmetry": 0.12}, "Y3": {"Vzz_1e21_V_per_m2": 1.95, "asymmetry": 0.52}, "Y4": {"Vzz_1e21_V_per_m2": -2.32, "asymmetry": 0.24}, "Pd": {"Vzz_1e21_V_per_m2": -11.2, "asymmetry": 0.44, "isotope": "105Pd", "quadrupole_coupling_size_MHz": 179, "highest_NQR_line_MHz": 51.8}, "Zn": {"Vzz_1e21_V_per_m2": 1.13, "asymmetry": 0.86, "Vzz_axis": "at 45° to its shortest bond (to Y)", "isotope": "67Zn", "quadrupole_coupling_size_MHz": 3.35, "highest_NQR_line_MHz": 0.906}}}, "structure": {"cell": {"a": 17.696, "b": 5.137, "c": 6.819, "beta": 106.4}, "sites": [["Y", "4i", 0.0924, 0, 0.4584], ["Y", "4i", 0.171, 0, 0.9802], ["Y", "4i", 0.3, 0, 0.6764], ["Y", "4i", 0.4649, 0, 0.2144], ["Pd", "4i", 0.3148, 0, 0.279], ["Zn", "2a", 0, 0, 0]], "relaxed_in": "r²SCAN", "starting_structure": "a calculated one from the Alexandria database"}, "ground_state": {"method": "r²SCAN", "program": "our DFT code", "energy_above_hull_meV_per_atom": 45, "magnetic_order": "ferromagnetic"}, "notes_on_the_results": {"notes": ["At Y1, Y2, Y3, Y4 and Pd, a coarser mesh of k-points may change the gradient by up to a quarter, or by 0.04 × 10²¹ V/m² where it is small.", "Where the asymmetry is near 1, Vzz's sign and axis say little.", "The remaining notes are on the crystal's structure and ground state.", "DFT often gives a metal weak moments that the real one lacks, so this one's may not be real."]}, "run_times": {"this_property": ["Our DFT code, r²SCAN single point with electric field gradients, 2 runs (11 atoms, spin-polarised): 58 s (320 k-points) and 2.2 min (800 k-points) on 16 vCPUs (AMD EPYC)."]}}